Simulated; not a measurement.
{"formula": "Ba2Au3Bi", "space_group": "Fmmm", "property": "plasma frequency and Fermi velocity", "method": {"name": "r²SCAN", "program": "The DFT code and BoltzTraP2 26.3.1", "known_error": "In our tests on 28 metals, its plasma frequencies missed the measured ones by 13% in the median and were mostly too high, most of all in the magnets Fe and FeSn, at 1.7 and 2.6 times the measured."}, "notes": ["BoltzTraP2 interpolated the bands from 704 irreducible k-points. The sums over the Fermi surface are at 300 K, without spin–orbit coupling. The plasma frequency is Drude's, unscreened. All electrons are taken to have one mean free path λ, which isn't calculated. Correlations that make electrons heavier are left out."], "values": {"plasma_frequency_eV": 2.65, "rms_fermi_velocity_1e5_m_per_s": 5.01, "resistivity_times_mean_free_path_1e-16_ohm_m2": 43.7, "lowest_plasma_frequency_eV": 0.9, "highest_plasma_frequency_eV": 3.22, "resistivity_times_mean_free_path_along_best_axis_1e-16_ohm_m2": 29.0, "resistivity_times_mean_free_path_along_worst_axis_1e-16_ohm_m2": 235}, "structure": {"cell": {"a": 8.881, "b": 9.813, "c": 17.035}, "sites": [["Ba", "8f", 0.25, 0.25, 0.25], ["Ba", "8g", 0.2366, 0, 0], ["Au", "8i", 0, 0, 0.1643], ["Au", "16m", 0, 0.2445, 0.0814], ["Bi", "8i", 0, 0, 0.3355]], "relaxed_in": "r²SCAN", "starting_structure": "a calculated one from the Alexandria database"}, "ground_state": {"method": "r²SCAN", "program": "dft", "energy_above_hull_meV_per_atom": 45, "magnetic_order": "none"}, "notes_on_the_results": {"notes": ["The plasma frequency is 3.22 eV along c, 3.14 along b and 0.90 along a, with a root mean square of 2.65. On their own k-mesh, these sums have 0.33 states per eV and atom at the Fermi level.", "The resistivity times λ is 29.0 × 10⁻¹⁶ Ω m² along c, 33.4 along b and 235 along a, with a harmonic mean of 43.7."]}, "run_times": {"this_property": ["r²SCAN single point with band energies, 7 runs (12 atoms, 128 k-points): from 11 s (bands at 42 k-points) to 36 s (bands at 320 k-points) on 16 vCPUs (AMD EPYC), summing to 3.2 min.", "BoltzTraP2, band interpolation and Boltzmann transport, 4 runs (12 atoms, 3 bands): from 3 s (42 irreducible k-points) to 6 s (704 irreducible k-points) on 4 vCPUs (AMD EPYC), summing to 20 s.", "Together these used 53 vCPU-minutes."]}}